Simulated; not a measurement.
{"formula": "Zn3MnS4", "space_group": "P3m1", "property": "relaxed structure and formation energy", "method": {"name": "r²SCAN", "program": "dft", "known_error": "On compounds other than oxides and halides in our tests, it missed measured formation enthalpies by 0.06 eV per atom and volumes by 1.6% on average. Its competing phases and elements may have used any of our builds. Put on one zero, their energies agreed within 0.13 meV per atom in nine of ten, but about one magnetic run in fifty ended in another state."}, "notes": ["A learned potential took the relaxation's first steps, and DFT finished it. No distortion of lower symmetry was looked for, except any that an order of spins or orbitals brings, so the crystal may be unstable against one.", "The hull is built from a list of measured and predicted phases of these elements, in the same method. Most of those were relaxed by a learned potential and then loosely by DFT, which in a few left the potential's cell as it was.", "In our tests the cohesive energies of 22 transition metals missed by 0.4 eV per atom on average, and a compound carries its elements' errors in proportion.", "A label such as Zn1 counts that element's sites, in the structure's order.", "The formation energy is relative to hcp Zn, antiferromagnetic δ-Mn (lower in r²SCAN than its usual form) and orthorhombic S₈.", "The relaxed crystal is itself among the listed phases, one from the Materials Project.", "Its gap is called direct or indirect in the zone of the magnetic cell, which is 4 times as large as the crystal's primitive cell and folds its bands.", "r²SCAN can choose the wrong magnetic order, or give one to a crystal that really has none."], "caution": "Some of these results are doubtful; see the notes after them.", "values": {"formation_energy_eV_per_atom": -1.006, "energy_above_hull_meV_per_atom": 10, "cohesive_energy_eV_per_atom": 3.44, "band_gap_eV": 2.52, "gap_is_direct": false, "least_direct_gap_eV": 2.58, "density_g_per_cm3": 3.93, "volume_Å3_per_atom": 20.04, "magnetic_order": "antiferromagnetic", "kind_of_order_is_decided_in_this_method": true, "net_moment_μB_per_formula_unit": 0.0, "dimensions_of_bonding": 3, "is_polar": true, "nearest_neighbours_Å": {"Zn–S": 2.34, "Mn–S": 2.38}, "neighbours": {"Zn1, Zn2 and Zn3": "4 S at 2.34 Å [ZnS₄ tetrahedron]", "Mn": "4 S (3 at 2.38 and 1 at 2.42 Å) [MnS₄ tetrahedron]", "S1 and S3": "4 Zn at 2.34 Å", "S2": "1 Zn at 2.34 Å and 3 Mn at 2.38 Å", "S4": "3 Zn at 2.34 Å and 1 Mn at 2.42 Å"}, "shortest_distances_of_other_pairs_Å": {"Zn–Zn": 3.82, "Mn–Mn": 3.83, "Zn–Mn": 3.89}, "lowest_mixture_of_other_formulas": [{"formula": "ZnS", "space_group": "F-43m", "share_of_atoms": 0.75, "formation_energy_eV_per_atom": -0.982, "structure_is_from": "the Materials Project"}, {"formula": "MnS", "space_group": "F-43m", "share_of_atoms": 0.25, "formation_energy_eV_per_atom": -1.12, "structure_is_from": "the Materials Project"}], "energy_above_that_mixture_meV_per_atom": 10}, "structure": {"cell": {"a": 3.825, "c": 12.655}, "sites": [["Zn", "1a", 0, 0, 0], ["Zn", "1a", 0, 0, 0.4919], ["Zn", "1b", "1/3", "2/3", 0.2459], ["Mn", "1b", "1/3", "2/3", 0.745], ["S", "1a", 0, 0, 0.307], ["S", "1a", 0, 0, 0.8152], ["S", "1b", "1/3", "2/3", 0.0609], ["S", "1b", "1/3", "2/3", 0.5542]], "relaxed_in": "r²SCAN", "before_relaxation": {"source": "a calculated one from the Materials Project", "space_group": "P3m1", "cell": {"a": 3.881, "c": 12.733}, "sites": [["Zn", "1a", 0, 0, 0], ["Zn", "1a", 0, 0, 0.4946], ["Zn", "1b", "1/3", "2/3", 0.247], ["Mn", "1b", "1/3", "2/3", 0.7455], ["S", "1a", 0, 0, 0.3087], ["S", "1a", 0, 0, 0.8149], ["S", "1b", "1/3", "2/3", 0.0611], ["S", "1b", "1/3", "2/3", 0.5563]]}}, "notes_on_the_results": {"notes": ["Through their 4 S, Zn1 and Zn2 each share corners with 9 Zn (Zn–S–Zn 109 to 110°) and 3 Mn. Through its 4 S, Zn3 shares corners with 12 Zn (Zn–S–Zn 109 to 110°). Through its 4 S, Mn shares corners with 6 Zn and 6 Mn (Mn–S–Mn 107°).", "The MnS in the mixture lies 45 meV per atom below its usual form, which is in space group Fm-3m (COD 9008675).", "Another structure of this formula, one from Alexandria in space group P-43m, lies 7 meV per atom above the crystal.", "A non-collinear magnetic order, of which none was calculated, is likely to be lower.", "In its magnetic order, a distortion shifts atoms by up to 0.03 Å, which is averaged out in the structure that is given. Before that averaging, Mn has 4 S (1 at 2.36, 2 at 2.39 and 1 at 2.42 Å).", "Without a U, the gap in r²SCAN of a compound with moments on an open d shell can be several times too narrow."]}, "run_times": {"relaxation_and_ground_state": ["r²SCAN single point, 7 runs (spin-polarised): from 10 s (8 atoms, 72 k-points, light settings) to 24 s (16 atoms, 36 k-points, light settings) on 4 vCPUs (AMD EPYC), summing to 1.9 min.", "r²SCAN single point, 4 runs (spin-polarised): from 19 s (32 atoms, 24 k-points, light settings) to 42 s (32 atoms, 72 k-points) on 16 vCPUs (AMD EPYC), summing to 1.8 min.", "r²SCAN relaxation (8 atoms, 72 k-points, spin-polarised, 5 steps): 19 s on 4 vCPUs (AMD EPYC).", "r²SCAN relaxation, 2 runs (spin-polarised, 4 steps): 12 s (16 atoms, 30 k-points) and 35 s (32 atoms, 18 k-points) on 16 vCPUs (AMD EPYC).", "r²SCAN single point with band energies, 2 runs (32 atoms, 72 k-points, spin-polarised): 80 s (bands at 29 k-points) and 2.3 min (bands at 45 k-points) on 16 vCPUs (AMD EPYC).", "Together these used 1.8 vCPU-hours."]}}